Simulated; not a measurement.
{"formula": "BaRhPtSn2", "space_group": "P4/nmm", "property": "electric field gradients and quadrupole couplings", "method": {"name": "r²SCAN", "program": "dft", "known_error": "These runs use the DFT code's usual PAW data, as the ground state did."}, "notes": ["The gradients are for atoms at rest. Vzz is the tensor's principal value of largest size. A coupling is the size of eQVzz/h, for the isotope's tabulated quadrupole moment Q (Stone, IAEA, INDC(NDS)-0833, 2021). A site's number counts its element's sites in the structure's order.", "Spin–orbit coupling is left out, which can move the gradients at and beside Pt and Sn. In our tests it moved some heavy elements' by next to nothing, and Bi's in Bi₂Se₃ by over half.", "We haven't compared a gradient at Pt with measurement, so the known error doesn't cover it.", "The gradients are those of the magnetic state, whose order, uneven filling of the orbitals or slight distortion can give a site a gradient or an asymmetry that the structure's symmetry forbids. Where it makes a site's atoms differ, the largest is given. An NQR line leaves out the hyperfine field of that order, which would split it."], "caution": "Some of these results are doubtful; see the notes after them.", "values": {"sites": {"Ba": {"Vzz_1e21_V_per_m2": 1.32, "asymmetry": 0.0, "isotope": "137Ba", "quadrupole_coupling_size_MHz": 7.56, "highest_NQR_line_MHz": 3.78}, "Rh": {"Vzz_1e21_V_per_m2": 1.47, "asymmetry": 0.0}, "Pt": {"Vzz_1e21_V_per_m2": -5.71, "asymmetry": 0.0, "Vzz_axis": "along c (towards a neighbouring Sn)"}, "Sn1": {"Vzz_1e21_V_per_m2": -12.1, "asymmetry": 0.0}, "Sn2": {"Vzz_1e21_V_per_m2": -4.61, "asymmetry": 0.0}}}, "structure": {"origin_choice": 2, "cell": {"a": 4.674, "c": 10.864}, "sites": [["Ba", "2c", 0.25, 0.25, 0.2457], ["Rh", "2a", 0.75, 0.25, 0], ["Pt", "2c", 0.25, 0.25, 0.629], ["Sn", "2b", 0.75, 0.25, 0.5], ["Sn", "2c", 0.25, 0.25, 0.8825]], "relaxed_in": "r²SCAN", "starting_structure": "a guess, made by putting other elements into another crystal's structure, and relaxing or resizing it with learned potentials"}, "ground_state": {"method": "r²SCAN", "program": "dft", "energy_above_hull_meV_per_atom": 0, "magnetic_order": "ferromagnetic", "kind_of_order_is_decided_in_this_method": false}, "notes_on_the_results": {"notes": ["By Löwdin's projections in the DFT code, Pt's d orbitals hold 9.08 electrons, and dxy + dx²−y² − (dxz + dyz)/2 − dz² is −0.07, with z along the axis of Vzz. These counts move charge from anions to cations, so they compare only between sites with like neighbours, and to about 0.03 electron. A positive imbalance makes Vzz more positive, but uneven p orbitals, which aren't counted, often outweigh it.", "The gradient at Pt is what is left of large parts that cancel.", "At Ba, Rh, Sn1 and Sn2, a coarser mesh of k-points may change the gradient by up to a quarter, or by 0.04 × 10²¹ V/m² where it is small.", "The remaining notes are on the crystal's structure and ground state.", "The magnetic order is undecided, since the lowest states are too close to rank with confidence. DFT often gives a metal weak moments that the real one lacks, so this one's may not be real."]}, "run_times": {"this_property": ["r²SCAN single point with electric field gradients (10 atoms, 1,620 k-points, spin-polarised): 1.7 min on 16 vCPUs (Intel Xeon).", "r²SCAN single point with electric field gradients on a coarser k-mesh as a check (10 atoms, 768 k-points, spin-polarised): 1.9 min on 4 vCPUs (Intel Xeon).", "r²SCAN single point (10 atoms, 384 k-points, spin-polarised): 33 s on 16 vCPUs (AMD EPYC).", "Together these used 44 vCPU-minutes."]}}